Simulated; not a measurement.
{"formula": "Ag5ZnSn", "space_group": "P4/mmm", "property": "optical response and colour of a metal", "method": {"name": "r²SCAN", "program": "dft", "known_error": "In our tests on 21 metals, its reflectance near 633 nm missed the measured one by 4 percentage points in the median, but by 19 to 28 in copper, TiN and AuAl₂, and in an earlier test by 38 in VN."}, "notes": ["The spectrum is that of independent particles, without local fields or spin–orbit coupling. The free electrons' damping isn't calculated, but taken as 0.1 eV. The transitions between bands are smeared by 0.1 eV, and their lifetimes, which would smooth peaks and dips, are left out.", "A reflectance is a flat surface's at normal incidence, and the colour is that of its mirror reflection in daylight. They and ε are means over polarisations. The film is free-standing and has that mean ε, and the sunlight is AM1.5G. The sphere is far smaller than the wavelength, and a value for a range is a mean over photon energy. The dip is the lowest clear local minimum from 390 to 750 nm, and its place is only rough.", "r²SCAN puts the filled d bands of Ag too high, so any transitions from them begin too low, in a true metal by some tenths of an eV.", "The lowest plasmon is taken as the first energy at which ε₁ rises through zero with an ε₂ under 2, or under 5 if that zero is sharp.", "The remaining notes are on the crystal's structure and ground state.", "r²SCAN puts grey tin, the reference for Sn, about 0.1 eV per atom too far below white tin, the metal (against the real difference in Mehl et al., arXiv:2010.07168). So a metal's formation energy can be about 0.1 eV too high for each Sn atom, as our fit to measured intermetallics also finds, with a wide scatter. That changes its energy above the hull only where elemental Sn is a competing phase."], "structure": {"cell": {"a": 4.324, "c": 6.974}, "sites": [["Ag", "1a", 0, 0, 0], ["Ag", "4i", 0, 0.5, 0.2876], ["Zn", "1b", 0, 0, 0.5], ["Sn", "1c", 0.5, 0.5, 0]], "relaxed_in": "r²SCAN", "starting_structure": "a calculated one from the Alexandria database"}, "values": {"unscreened_plasma_energy_of_free_electrons_eV": 7.49, "least_unscreened_plasma_energy_over_polarisations_eV": 6.81, "polarisation_of_plasmon_and_onset": "across c", "lowest_plasmon_eV": null, "interband_onset_eV": null, "reflectance_percent": {"450 nm": 48, "550 nm": 80, "633 nm": 84, "650 nm": 85}, "permittivity_at_633_nm": {"ε1": -16, "ε2": 6.4}, "dip_in_reflectance": {"wavelength_nm": 460, "reflectance_percent": 48}, "interband_ε2": {"0.5 eV": 70, "0.75 eV": 39, "1 eV": 19, "1.25 eV": 13, "1.5 eV": 9.0, "2 eV": 5.6, "3 eV": 9.2, "5 eV": 4.3}, "plasmonic_quality_−ε1/ε2_at_633_nm": 2.5, "colour_CIELAB": {"L*": 91, "a*": -4, "b*": 23, "C*": 24}, "sunlight_absorbed_by_an_opaque_piece_percent": 19, "daylight_through_a_10_nm_film_percent": 45, "width_of_hyperbolic_range_eV": 0.0, "absorption_of_a_small_sphere_in_water_um2_per_um3": {"400 to 700 nm": 26, "700 to 1350 nm": 1.9}, "mean_interband_ε2_from_800_to_2500_nm": 27}, "ground_state": {"method": "r²SCAN", "program": "dft", "energy_above_hull_meV_per_atom": 96, "magnetic_order": "none"}, "notes_on_the_results": {"notes": ["The free electrons' plasma energy is 7.49 eV (7.8 across c and 6.8 along c). The plasmon is given for light polarised across c, where the crystal conducts best. That polarisation's ε₁ first rises through zero at 7.53 eV, but with an ε₂ of 2.2 that is too damped to count as a plasmon. With such a loss a zero counts only if its width is under a fifth of its energy, and this one's width is 5.30 eV. That polarisation has no plasmon up to 22 eV.", "Up to 8 eV, the mean ε₂ of the transitions between bands has a local peak of 9.4 at 3.0 eV. For light polarised across c, the ε₂ of the transitions between bands is already over 1 at 0.3 eV, the lowest energy that is looked at, so no onset is given.", "At 633 nm, by axis, ε is −17 + 4.1i across c and −13 + 11i along c. Depending on the polarisation, it reflects 90% across c and 73% along c, a contrast of 16 points by the unrounded values.", "Between 0.5 and 5 eV, a small sphere of it in water absorbs with its most prominent peak at 2.56 eV, where its cross-section for each volume is 54 μm² per μm³ and ε is −4.7 + 4.1i for the polarisation that absorbs most. By 5 eV that cross-section has risen further, to 113. The sphere's plasmon needs ε₁ near −3.5 and a small ε₂.", "From 7.54 eV to 8 eV, the highest that is looked at, ε₁ is negative for one polarisation and positive for another. But to count as hyperbolic it has to be larger in size than ε₂ in both, and no such range is 0.05 eV wide. Within that stretch it comes nearest at 7.99 eV, where ε is 0.22 + 2.2i across c and −0.21 + 1.8i along c."]}, "run_times": {"this_property": ["r²SCAN single point with independent-particle optics (7 atoms, 490 k-points, 245-point k-mesh for the optics, 102 bands, k·p interpolation between the k-points): 69 s on 4 vCPUs (AMD EPYC)."]}}